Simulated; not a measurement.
{"formula": "Rb4CaZn3F12", "space_group": "Im-3m", "property": "spin–orbit splittings at the band edges", "method": {"name": "r²SCAN with spin–orbit coupling", "program": "dft", "known_error": "In our tests on 11 semiconductors with no atom heavier than tellurium, r²SCAN's split-off energies were typically 5% under the measured ones (in Carrier and Wei, arXiv:cond-mat/0403409), while its gaps are usually too narrow, and its spin splittings have had only one test against measurement (Sakano et al., arXiv:1205.3005)."}, "notes": ["The bands, and so the gap, were made self-consistent with spin–orbit coupling, with no atom moved.", "The crystal has an inversion, which with time reversal keeps every level twofold, so no band's spins are split.", "The remaining notes are on the crystal's structure and ground state.", "The gap of a halide in r²SCAN is typically 25 to 35% too narrow, by our tests."], "values": {"r²SCAN_gap_without_the_coupling_eV": 5.33, "r²SCAN_gap_with_the_coupling_eV": 5.33, "valence_top_at": "Γ", "conduction_bottom_at": "Γ", "valence_spin_splitting_meV": 0, "valence_spin_splitting_coefficient_α_eV_Å": 0, "conduction_spin_splitting_meV": 0, "conduction_spin_splitting_coefficient_α_eV_Å": 0}, "structure": {"cell": {"a": 8.38}, "sites": [["Rb", "8c", 0.25, 0.25, 0.25], ["Ca", "2a", 0, 0, 0], ["Zn", "6b", 0, 0.5, 0.5], ["F", "12d", 0.25, 0, 0.5], ["F", "12e", 0.2635, 0, 0]], "relaxed_in": "r²SCAN", "starting_structure": "a calculated one from the Alexandria database"}, "ground_state": {"method": "r²SCAN", "program": "dft", "energy_above_hull_meV_per_atom": 4, "magnetic_order": "none"}, "notes_on_the_results": {"notes": ["Without the coupling, neither edge is a threefold level that lies clear of the other bands, so no split-off energy is given."]}, "run_times": {"this_property": ["r²SCAN+SOC single point with band energies (20 atoms, 32 k-points, with a search for the band edges over many further k-points): 8 s on 16 vCPUs (AMD EPYC)."]}}